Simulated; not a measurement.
{"formula": "La3Se2S", "space_group": "Immm", "property": "electric field gradients and quadrupole couplings", "method": {"name": "r²SCAN+rVV10", "program": "dft", "known_error": "In our tests on 74 crystals, 83 quadrupole couplings of various elements lay typically 10% from the measured ones, and within 25% four times in five, though small ones can be far off."}, "notes": ["The gradients are for atoms at rest. Vzz is the tensor's principal value of largest size. A coupling is the size of eQVzz/h, for the isotope's tabulated quadrupole moment Q (Stone, IAEA, INDC(NDS)-0833, 2021). A site's number counts its element's sites in the structure's order."], "caution": "Some of these results are doubtful; see the notes after them.", "values": {"sites": {"La1": {"Vzz_1e21_V_per_m2": 0.92, "asymmetry": 0.07, "Vzz_axis": "along b (towards a neighbouring S)", "isotope": "139La", "quadrupole_coupling_size_MHz": 4.58, "highest_NQR_line_MHz": 0.982}, "La2": {"Vzz_1e21_V_per_m2": -0.12, "asymmetry": 0.68, "Vzz_axis": "along b (towards a neighbouring Se)", "isotope": "139La", "quadrupole_coupling_size_MHz": 0.606, "highest_NQR_line_MHz": 0.124}, "Se": {"Vzz_1e21_V_per_m2": -0.93, "asymmetry": 0.35}, "S": {"Vzz_1e21_V_per_m2": 1.06, "asymmetry": 0.13, "isotope": "33S", "quadrupole_coupling_size_MHz": 1.78, "highest_NQR_line_MHz": 0.891}}}, "structure": {"cell": {"a": 4.242, "b": 6.013, "c": 12.767}, "sites": [["La", "2a", 0, 0, 0], ["La", "4i", 0, 0, 0.3418], ["Se", "4j", 0.5, 0, 0.1697], ["S", "2d", 0.5, 0, 0.5]], "relaxed_in": "r²SCAN+rVV10", "starting_structure": "a calculated one from the Alexandria database"}, "ground_state": {"method": "r²SCAN+rVV10", "program": "dft", "energy_above_hull_meV_per_atom": 9, "magnetic_order": "none"}, "notes_on_the_results": {"notes": ["At La1, a coarser mesh of k-points changes the gradient by 7%.", "At La2, a coarser mesh of k-points changes the gradient by 13%.", "At Se and S, a coarser mesh of k-points may change the gradient by up to a quarter, or by 0.04 × 10²¹ V/m² where it is small.", "The remaining notes are on the crystal's structure and ground state.", "Another structure of this formula, one from OQMD in space group P-3m1, lies 6 meV per atom below the crystal."]}, "run_times": {"this_property": ["r²SCAN+rVV10 single point with electric field gradients, 2 runs (6 atoms): 13 s (1,125 k-points) and 19 s (2,560 k-points) on 16 vCPUs (AMD EPYC)."]}}